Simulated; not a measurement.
{"formula": "CuScHfS4", "space_group": "Imma", "property": "point defect", "of": {"defect": "F on S's site", "site": ["S", "8i", 0.2442, 0.25, 0.0066]}, "method": {"name": "r²SCAN supercell at one k-point, searched from several starting structures in PBEsol, corrected for its size, and set against HSE06's band edges", "program": "VASP 6.6.1, with our DFT code for the band edges and the permittivity, and pydefect 0.10.1 for the correction"}, "notes": ["Only the nearest neighbours are listed, so longer bonds may be left out.", "The remaining notes are on the crystal's structure and ground state.", "r²SCAN puts Cu's and Ag's filled d levels too high, so such a compound's gap is typically 0.6 to 1.1 eV too narrow, and can close."], "caution": "Some of these results are doubtful; see the notes after them.", "structure": {"cell": {"a": 7.343, "b": 7.343, "c": 10.401}, "sites": [["Cu", "4e", 0, 0.25, 0.6202], ["Sc", "4a", 0, 0, 0], ["Hf", "4c", 0.25, 0.25, 0.25], ["S", "8h", 0, 0.0076, 0.2493], ["S", "8i", 0.2442, 0.25, 0.0066]], "relaxed_in": "r²SCAN", "starting_structure": "a calculated one from the Alexandria database"}, "values": {"host_band_gap_eV": 0.9, "stable_charges": [1, 0], "further_charges_may_be_stable": true, "transition_levels": [{"charges": "+1/0", "above_valence_band_eV": 0.89, "below_conduction_band_eV": 0.01, "kind": "shallow donor"}], "formation_energy_with_fermi_level_at_valence_band_top_eV": {"+1": -0.09, "0": 0.81}, "formation_energy_with_fermi_level_in_mid_gap_eV": 0.36, "growth_for_these_energies": {"favours_the_defect": "most", "chemical_potentials_from_elements_at_0_K_eV": {"F": -4.53, "S": -1.36}, "in_equilibrium_with": ["elemental Cu", "solid HfS₂ from the Materials Project", "solid ScF₃ from the Materials Project", "solid Sc₂S₃ from the Materials Project"]}}, "ground_state": {"method": "r²SCAN", "program": "our DFT code", "energy_above_hull_meV_per_atom": 0, "magnetic_order": "none"}, "notes_on_the_results": {"notes": ["Charges from +1 to −1 were calculated, in a supercell of 56 atoms whose images lie 10.4 Å apart. There, at one mean-value k-point, away from Γ, VASP relaxed eleven defect structures with PBEsol, and then, with r²SCAN, the best at each charge that the defect held. A relaxation stops, often at its first step in the second functional, once it is predicted to gain under 4 meV more in the first or 8 meV in the second, and that gain is counted. One that runs out of steps may have up to 50 meV left. The size correction (after Kumagai and Oba) uses a static permittivity of 18 to 27 by axis, from our DFT code's perturbation theory with r²SCAN. That functional gives this crystal a direct gap of only 0.18 eV, so the permittivity is a rough one, from a coarse k-mesh that avoids the points of high symmetry. Of two sites it is on the one that is lowest at a charge of +1, by 0.22 eV in PBEsol. Its other charges were started only there, and on another site its levels may differ.", "Aligned by the mean electrostatic potential, HSE06's valence-band top lies 0.51 eV below r²SCAN's, and its conduction-band bottom 0.19 eV above r²SCAN's, whose gap is 0.20 eV with the supercell's settings. These values leave out spin–orbit coupling, which hardly changes the ground state's gap. Unless it is said below, a deep level stays put while those edges move, so its depth changes by that edge's shift.", "The level (+1/0) is shallow: no deeper state of its electron was found by a search that began in PBEsol, and a hydrogen-like model with a calculated band mass of 0.22 free-electron masses binds it by under 0.01 eV.", "At a charge of +1, it has 1 Hf at 2.22 Å and 2 Sc at 2.29 Å, where S had 1 Cu at 2.29 Å, 1 Hf at 2.53 Å and 2 Sc at 2.57 Å (of which 1 Cu is now 3.60 Å away), and lies 0.6 Å off the site.", "At a charge of −1 the extra electrons spread widely from each of the search's usual starting structures that settled in PBEsol, whose conduction band lies too low. So four distorted starting structures were relaxed again at a k-point where that band lies 0.60 eV higher. None gave a settled structure with those electrons localised in the gap. A DX centre isn't ruled out.", "F₂ is taken as no richer than at 1000 K and 1 bar, and all else is at 0 K. With the Fermi level less than 0.09 eV above the valence-band top its energy is below zero, so it would form until it had pushed the Fermi level back."], "on_the_method": {"known_error": "Twenty donors' levels were 0.15 eV from measured ones on average, but the seven deeper than 0.1 eV were 0.4 off and the worst 1.4; formation energies were 0.5 eV off for Schottky and Frenkel pairs, nearly all in halides, and a like calculation of neutral oxygen vacancies was 0.8 eV off."}}, "run_times": {"this_property": ["Our DFT code, r²SCAN single point (14 atoms, 3×3×3 k-mesh): 8 s on 4 vCPUs (Intel Xeon).", "Our DFT code, HSE06 single point, 2 runs (14 atoms, 4×4×4 k-mesh): 56 to 70 s each on 16 vCPUs (Intel Xeon).", "Our DFT code, HSE06 single point with band energies (14 atoms, 4×4×4 k-mesh, bands at 4 k-points): 2.4 min on 16 vCPUs (Intel Xeon).", "Our DFT code, r²SCAN single point with band energies (14 atoms, 4×4×4 k-mesh, bands at 4 k-points): 14 s on 4 vCPUs (Intel Xeon).", "Our DFT code, r²SCAN DFPT permittivity and Born charges with their ground state (14 atoms, 3×3×3 k-mesh): 2.5 min on 16 vCPUs (Intel Xeon).", "Our DFT code, r²SCAN DFPT Γ-point phonons with their ground state (14 atoms, 3×3×3 k-mesh): 11 min on 16 vCPUs (Intel Xeon).", "pydefect, finite-size charge corrections, 10 runs: 1 to 3 s each on 4 vCPUs (AMD EPYC), summing to 19 s.", "Its runs, timed or not, include those on the perfect crystal, and any on an element, but not those behind its hull of competing phases."]}}